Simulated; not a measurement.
{"formula": "NaHfO(AsO4)", "space_group": "C2/c", "property": "Bader charges", "method": {"name": "r²SCAN, with Bader's analysis of the density", "program": "our DFT code", "known_error": "In our tests on over 100 crystals, our DFT code's and VASP's mean charges of an element differed by 0.01 e in the median, and by about 0.3 e at most, in perchlorates, where our DFT code's match a calculation with all the electrons."}, "notes": ["Sites are numbered by element in the order of the structure's list, and are given only where an element's atoms differ by 0.05 e or more.", "A Bader charge is not an oxidation state: in a salt it's usually smaller, and in an alloy it also counts how the atoms share the space.", "Our own script averages the atoms' charges, and gives any maximum of the density on a bond between two like atoms of a non-metal or metalloid to those atoms.", "The values leave out spin–orbit coupling.", "The remaining notes are on the crystal's structure and ground state.", "The gap in r²SCAN is typically 20 to 30% too narrow, by our tests."], "structure": {"cell": {"a": 6.979, "b": 8.991, "c": 7.497, "beta": 114.52}, "sites": [["Na", "4e", 0, 0.3248, 0.25], ["Hf", "4a", 0, 0, 0], ["As", "4e", 0, 0.6771, 0.25], ["O", "4e", 0, 0.0752, 0.25], ["O", "8f", 0.0991, 0.2161, 0.6228], ["O", "8f", 0.1818, 0.4375, 0.9094]], "relaxed_in": "r²SCAN", "starting_structure": "a calculated one from the Alexandria database"}, "values": {"mean_charges_e": {"Na": 0.9, "Hf": 2.76, "As": 2.87, "O": -1.31}, "charges_of_unlike_sites_e": {"O1": -1.35, "O2": -1.29, "O3": -1.3}, "mean_basin_volumes_Å3": {"Na": 9.0, "Hf": 10.0, "As": 7.6, "O": 16.1}}, "ground_state": {"method": "r²SCAN", "program": "our DFT code", "energy_above_hull_meV_per_atom": 0, "magnetic_order": "none"}, "run_times": {"this_property": ["Our DFT code, r²SCAN single point with Bader charges (16 atoms, 175 k-points): 9 s on 16 vCPUs (Intel Xeon)."]}}